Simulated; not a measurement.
{"formula": "Ca2GaSi", "space_group": "Amm2", "property": "optical response and colour of a metal", "method": {"name": "r²SCAN", "program": "dft", "known_error": "In our tests on 21 metals, its reflectance near 633 nm missed the measured one by 4 percentage points in the median, but by 19 to 28 in copper, TiN and AuAl₂, and in an earlier test by 38 in VN."}, "notes": ["The spectrum is that of independent particles, without local fields or spin–orbit coupling. The free electrons' damping isn't calculated, but taken as 0.1 eV. The transitions between bands are smeared by 0.1 eV, and their lifetimes, which would smooth peaks and dips, are left out.", "A reflectance is a flat surface's at normal incidence, and the colour is that of its mirror reflection in daylight. They and ε are means over polarisations. The film is free-standing and has that mean ε, and the sunlight is AM1.5G. The sphere is far smaller than the wavelength, and a value for a range is a mean over photon energy. The dip is the lowest clear local minimum from 390 to 750 nm, and its place is only rough.", "The lowest plasmon is taken as the first energy at which ε₁ rises through zero with an ε₂ under 2, or under 5 if that zero is sharp. The strongest peak of energy loss can lie far higher. Over 8 eV ε₁ often grazes zero, so the plasmon can be many eV wide, and another zero could have counted. Its energy hasn't been tested against measurement."], "values": {"unscreened_plasma_energy_of_free_electrons_eV": 2.63, "least_unscreened_plasma_energy_over_polarisations_eV": 1.4, "polarisation_of_plasmon_and_onset": "along b", "lowest_plasmon_eV": 13.06, "interband_onset_eV": 0.37, "reflectance_percent": {"450 nm": 41, "550 nm": 47, "633 nm": 50, "650 nm": 49}, "permittivity_at_633_nm": {"ε1": 6.8, "ε2": 21}, "dip_in_reflectance": {"wavelength_nm": 480, "reflectance_percent": 37}, "interband_ε2": {"0.5 eV": 2.1, "0.75 eV": 4.4, "1 eV": 8.6, "1.25 eV": 7.7, "1.5 eV": 11, "2 eV": 20, "3 eV": 13, "5 eV": 6.3}, "colour_CIELAB": {"L*": 74, "a*": 3, "b*": 6, "C*": 7}, "sunlight_absorbed_by_an_opaque_piece_percent": 56, "daylight_through_a_10_nm_film_percent": 29, "width_of_hyperbolic_range_eV": 0.38, "absorption_of_a_small_sphere_in_water_um2_per_um3": {"400 to 700 nm": 15, "700 to 1350 nm": 5.4}, "mean_interband_ε2_from_800_to_2500_nm": 7.1}, "structure": {"cell": {"a": 4.082, "b": 4.441, "c": 11.019}, "sites": [["Ca", "2a", 0, 0, 0], ["Ca", "2b", 0.5, 0, 0.281], ["Ga", "2a", 0, 0, 0.7063], ["Si", "2b", 0.5, 0, 0.5714]], "relaxed_in": "r²SCAN", "starting_structure": "a calculated one from the Materials Project"}, "ground_state": {"method": "r²SCAN", "program": "dft", "energy_above_hull_meV_per_atom": 0, "magnetic_order": "none"}, "notes_on_the_results": {"notes": ["The free electrons' plasma energy is 2.63 eV (1.9 along a, 3.9 along b and 1.4 along c). The plasmon is given for light polarised along b, where the crystal conducts best. That polarisation's ε₁ first rises through zero at 1.35 eV, but with an ε₂ of 4.8 that is too damped to count as a plasmon. With such a loss a zero counts only if its width is under a fifth of its energy, and this one's width is 0.44 eV. The lowest zero that is sharp, or has little loss, is the plasmon at 13.06 eV.", "Up to 8 eV, the mean ε₂ of the transitions between bands has local peaks of 21 at 1.9 eV and 14 at 2.9 eV. For light polarised along b, the ε₂ of the transitions between bands first reaches 1 at 0.37 eV. A clear window, in which it stays under 1 just above the plasmon, is looked for only where the plasmon lies under 5 eV.", "At 633 nm, by axis, ε is 2.4 + 33i along a, 3.4 + 13i along b and 15 + 17i along c. Depending on the polarisation, it reflects 60% along a, 43% along b and 46% along c, a contrast of 17 points.", "Between 0.5 and 5 eV, a small sphere of it in water absorbs with its most prominent peak at 1.31 eV, where its cross-section for each volume is 8.2 μm² per μm³ and ε is −0.91 + 5.4i for the polarisation that absorbs most. By 5 eV that cross-section has risen further, to 71. The sphere's plasmon needs ε₁ near −3.5 and a small ε₂.", "From 0.42 eV to 0.80 eV the crystal is hyperbolic: ε₁ is negative for one polarisation and positive for another, and in both larger in size than ε₂. The loss matters least at 0.49 eV, where ε is 11 + 3.3i along a, −46 + 14i along b and 8.2 + 5.6i along c. Its lower end is set by the positive ε₁, and just beyond it ε is 6.1 + 6.6i along c. Its upper end is set by the negative ε₁, and just beyond it ε is −7.6 + 7.8i along b."]}, "run_times": {"this_property": ["r²SCAN single point with independent-particle optics (4 atoms, 576 k-points, 39 empty bands): 7.3 min on 4 vCPUs (AMD EPYC)."]}}